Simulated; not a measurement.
{"film": "amorphous In–Zn oxide (In:Zn = 1:1)", "defect": "one added F", "series": "Added F atoms in amorphous In–Zn oxide (In:Zn = 1:1), from site to site", "method": "Plane-wave PAW DFT in our DFT code, at the one k-point (¼, ¼, ¼) and at the film's own fixed lattice. r²SCAN found the structures, with the middle of a smooth cutoff at 330 eV in the searches and then at 540 eV. HSE06, DD-PBE0 and HISS are single points at those structures, at 510 eV. DD-PBE0 has 1/ε∞ = 0.248 of exact exchange, by the film's calculated ε∞, and HISS is a double range-separated hybrid. An even number of electrons was relaxed without spin, and then tested for a lower magnetic state in r²SCAN, but not in the hybrids. \"HSE06, relaxed\" is no single point, but has each structure converged again in HSE06. At each charge DFT relaxed starting structures about the site. Where a first round of those gave a form of the wanted sort, with an even number of electrons, a learned potential proposed more. The lowest form of that sort was taken, which needn't be the lowest in the cell. Where hops were searched, it then settled, step by step, into any lower minimum that it reaches with its charge kept, either over less than 0.2 eV or, if that minimum is no hop away, by a way no higher than its lowest hop. The film wasn't annealed about it. Only the ion F⁻ was searched, between the film's atoms or in the place of an O that it pushes out. The first starts lay within about 3.5 Å of the chosen O, and were followed wherever they relaxed to. A formation energy has the Fermi level at the same method's conduction edge, counts F from ½F₂ at rest, and has Kumagai and Oba's correction for a charge's images. The edges are from a 2×2×2 mesh through Γ. Electrons that spread over more than a quarter of the atoms are the band's, and give no value. Atoms' charges and spins, lengths and harmonic wavenumbers are r²SCAN's, the last with all but the defect's own atoms held. A free energy adds the ideal gases, those atoms' modes and an O₂'s spin states, less the chosen O's three modes for each O of the film that those atoms include or replace, and no other change in the film's vibrations or edges. To see whether the glass itself had relaxed, each of r²SCAN's forms was undone and relaxed, which can miss a gain. A form one hop away wasn't, and may include one. It's the end of a hop that was recorded, and others may end lower. In, Ga and Zn count as bonded to O, F or N within 2.65, 2.35 and 2.5 Å, and to Cl within 0.35 more. Two anions are bonded within 2.1 Å, or 2.3 with Cl. A metal's count of O leaves out an added O₂. Its bond to O is broken or made if it passes that length by 0.15 Å on both sides. Coordinates are in Å from the middle of the defect's anions, or from the O that has most of a lone hole, as are a form's distances to the chosen site and to other forms. The film's change leaves out any atom that is added or taken out, with its bonds.", "film's_making": "The film is modelled by 7 cubic, periodic and stoichiometric cells of 162 atoms, with no surface and no hydrogen of their own. A learned potential cooled each from a melt, at 10 K/ps from 1,900 to 700 K, at no pressure. 5 more of this film's cells were dropped for beginning to crystallise. r²SCAN relaxed the cells to zero pressure, though a cube keeps a shear stress of about 1 GPa, and aged them: it put a vacancy (neutral, and +2) or a proton at each O, or a hydride beside each metal atom, relaxed, undid that and relaxed again, and kept any form that was over 0.04 eV lower with no O–O or metal–metal bond. A wider search can still find lower ones. A sputtered or ALD film isn't made so, and its structure may differ.", "known_errors": "At 30 sites of ten such defects in three compositions, r²SCAN's search was repeated with up to twice the starts and other random shakes. Of their 55 forms, 51 kept their energy within 0.05 eV. The other four differed by 0.3 to 0.5 eV (20 to 35% of r²SCAN's mean gap), two each way, so a search can miss a lower form. In cells four times as large, relaxed again in r²SCAN at the lower cutoff and with no new search, 55 formation energies moved by 0.13 eV, and 39 levels by 0.12 (root mean squares; both about 9% of that gap). Those of charged added O, of two holes and of two trapped electrons moved by up to 0.5. At the same structures, 16 r²SCAN levels differed in VASP by 0.04 eV, and 47 formation energies by 0.08 (root mean squares; 3 and 6% of that gap).", "lab_check": "No energy or level of this defect in an amorphous film was compared with a measurement, so those and their trends with composition are unchecked. In crystals, the enthalpies of making ZnF₂ and GaF₃ from their metals' oxides and F₂, with O₂ given off, were compared with measured ones, at 298 K and with r²SCAN's harmonic modes. HSE06's were 2.5% off (0.05 eV for each F; a root mean square), within our bar of 0.2 eV, r²SCAN's and DD-PBE0's 3%, and HISS's 6%. HSE06's gap of amorphous InGaZnO₄ is 21% under measured ones, and DD-PBE0's and HISS's are 8 to 9% over.", "cell": {"atoms": "In36 Zn36 O90", "side_Å": 12.78, "film's_density_g/cm³": 6.32}, "site": "cell 6, site 148, an O that was chosen at random, apart from its cell's others", "cell's_gap_eV": {"r²SCAN": 0.87, "HSE06": 1.94, "DD-PBE0": 2.61, "HISS": 2.83, "HSE06, relaxed": 2.01}, "calculated_static_permittivity_in_the_correction": 14.6, "charges": [{"charge": "−1", "starting_structures": "45", "it_is": "a fluoride ion", "its_anions": [{"atom": "F", "its_metals_(and_how_many_O_each_has)": "Zn at 2.08 Å (4 O), In at 2.10 Å (5 O), In at 2.26 Å (5 O)", "Bader_charge_e": -0.79}], "from_the_chosen_site_Å": 5.02, "film's_change": {"furthest_move": "In by 1.64 Å", "move_over_0.5_Å": "4 In, 1 Zn and 6 O", "bonds_broken": "2 In–O and 3 Zn–O", "bonds_made": "3 In–O and 1 Zn–O"}, "atoms_within_3.5_Å_xyz": "F 0.00 0.00 0.00; Zn -0.44 1.07 -1.73; In -1.58 -0.56 1.26; In 1.81 -0.31 1.31; O 1.54 1.40 -1.38; O 0.09 -1.27 2.29; O -1.36 -2.45 -0.24; O 1.48 1.83 1.61; O 2.51 -1.46 -0.21; O -1.33 -0.34 -2.58; O -1.73 1.55 1.79; Zn 2.14 -0.63 -1.97; O -1.18 2.73 -0.77; O -3.17 -0.05 -0.10; In 1.03 3.15 -0.16; Zn -0.08 1.89 2.80", "its_own_atoms'_wavenumbers_cm⁻¹": [457, 312, 177], "formation_energy_eV": {"r²SCAN": -2.83, "HSE06": -2.7, "DD-PBE0": -3.02, "HISS": -3.33, "HSE06, relaxed": -2.7}, "of_which_the_images'_correction_in_r²SCAN_eV": 0.08, "to_add_for_a_free_energy_eV": {"against": "1 bar of F₂"}}], "notes": ["At charge −1, this is a form that the search for its hops met, 0.51 eV under the first search's lowest in r²SCAN.", "At charge −1, the film doesn't go back once the defect is undone, but in r²SCAN stays 0.06 eV over where it began."], "note_on_the_runs": "A run of rough relaxations has up to four, with the time of all and the steps of the longest.", "run_times": ["rough r²SCAN relaxations of a search, in our DFT code, 19 runs (162 to 163 atoms): 65 to 2,216 s each on 4 vCPUs (AMD EPYC, AMD EPYC 9755, Intel Xeon).", "relaxations with a learned potential, and not DFT (163 atoms): 6 s on one shared H100.", "r²SCAN relaxation and single point, in our DFT code, 4 runs (162 to 163 atoms): 258 to 465 s each on 8 vCPUs (AMD EPYC, AMD EPYC 9755, Intel Xeon).", "single points in HSE06, DD-PBE0, HISS, with the search for lower states, in our DFT code, 2 runs (163 atoms): 41 to 50 s each on one H100.", "HSE06 relaxation and single point, in our DFT code, 2 runs (163 atoms): 22 s each on one H100.", "r²SCAN force constants by finite differences, in our DFT code, 3 runs (162 to 163 atoms): 177 to 338 s each on 8 vCPUs (AMD EPYC, AMD EPYC 9755).", "the molecule F₂ in each method, with its modes, in our DFT code (2 atoms): 193 s on 8 vCPUs (Intel Xeon).", "rough r²SCAN relaxations of a search, in our DFT code (162 atoms): 49 s on 8 vCPUs (AMD EPYC).", "single points in HSE06, DD-PBE0, HISS, with the search for lower states, in our DFT code (162 atoms): 38 s on one H200.", "HSE06 relaxation and single point, in our DFT code (162 atoms): 18 s on one H200.", "single points in r²SCAN, HSE06, DD-PBE0, HISS, with the search for lower states, in our DFT code (162 atoms): 113 s on one H200.", "single points in HSE06, with the search for lower states, in our DFT code (162 atoms): 34 s on one H200."]}